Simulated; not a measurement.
{"material": "amorphous SiO₂/largely crystalline HfO₂ with an oxide layer of 50% Eu and 50% Nb", "family": "dipole layers between amorphous silica and largely crystalline hafnia", "design": {"dopant": "Eu", "codopant": "Nb", "share": 50}, "added_cations_1e14_per_cm2": {"Eu": 3.63, "Nb": 3.63}, "method": "Learned potentials made this structure. NEP89 quenched the two films, and PET-MAD relaxed them, and then, with every mass set to 25 u, melted the middle of the stack at 5000 K, held it at 3200 K for 4.5 ps, cooled it to 1400 K in 9 ps and then to 100 K, and relaxed it. r²SCAN in VASP at 420 eV (PAW, Γ point, dipole correction) then relaxed it for up to 12 steps, towards 0.12 eV/Å. Atoms tagged 0 stayed where the potentials put them, and those tagged 2 moved as one body. A threshold shift is the vacuum step of a blank, which is the same stack with a layer of HfO₂, less this stack's. The learned potential is poor for open 4f shells, so it melted Y in place of Eu, and only the DFT relaxation tells the two apart. There Eu is trivalent, with its 4f electrons held in the core, so their levels are left out of the gap. Our DFT code has no PAW file of Eu, Gd or Yb with 4f in the core, so VASP calculated these cells. The undoped ones are our DFT code's.", "check_against_measurements": "This method missed its check: for six elements, differences between mean shifts were 0.32 V off, where 0.25 was allowed and predicting no change gives 0.44. That supports a large change's direction, and not its size. The other quantities are unchecked. No measured shift was compared for Eu. No measured shift was compared for Nb.", "limits": "There is no silicon channel, gate metal or fixed charge, and the layer was put at the interface by hand. The potentials have no explicit long-range electrostatics. PET-MAD's energies favour large dipoles more than r²SCAN's do, so it probably exaggerates differences between layers. The slab's free faces can set its gap. The melt's height is fixed by an assumed volume for each oxide, which the added thickness mostly repeats.", "note": "This is one small glass. Its step scatters from glass to glass by 0.6 to 1.2 V, depending on the layer, so only the mean of many is a prediction. A state's shares are of its weight inside VASP's PAW spheres, and another division would give other shares.", "zero_of_the_shifts": "The blank only adds HfO₂ to HfO₂, which should shift nothing, yet its vacuum step lies 0.26 ± 0.05 V from that of the stack with no layer, for an unknown cause. So the zero of these shifts is unsure by about that much, and those from the blank were mostly more negative than the measured ones. This layer's mean shift is negative from the blank and positive from the stack with no layer, so the calculation doesn't show which way it moves a threshold.", "threshold_shift_of_all_cells_V": {"mean": -0.213, "standard_error": 0.067, "cells": 127, "mean_from_the_stack_with_no_layer": 0.052}, "r2SCAN": {"vacuum_step_hafnia_less_silica_eV": -1.558, "slab_gap_eV": 3.132, "highest_filled_state_shares": {"O": 0.9, "Si": 0.0, "Hf": 0.09, "Eu": 0.01, "Nb": 0.01}, "lowest_empty_state_shares": {"O": 0.12, "Si": 0.0, "Hf": 0.1, "Eu": 0.02, "Nb": 0.76}, "threshold_shift_V": 0.014, "largest_force_left_eV_per_angstrom": 0.107, "dopants": {"Eu": {"effective_coordination_number": 5.27, "oxygen_bond_angstrom": 2.29, "share_of_its_oxygens_on_Si": 0.35, "share_of_its_oxygens_on_Hf": 0.57}, "Nb": {"effective_coordination_number": 4.85, "oxygen_bond_angstrom": 1.957, "share_of_its_oxygens_on_Si": 0.1, "share_of_its_oxygens_on_Hf": 0.75}}, "Si_O_Si_bridges": 42, "oxygens_on_one_Si": 12, "O_O_bonds": 0}, "structure_from_the_learned_potentials": {"cell_angstrom": [10.5, 10.5, 30.0], "elements": "O Si Si Si O O O Si O O O O O O O Si O O Si Si O O Si O O Si O O Si O Si O Si O Si O O O Si O O O O O Si Si O O O Si O O O O Si O O Si O O O O O Si O Si O Si Si Si O O O O O Hf O Hf O O Hf Hf Hf Hf Hf O O O Hf O O O O Hf O Hf O O O O O O O O O O O O O Hf O Hf Hf O Hf Hf O O O O Hf Hf O O O Hf O O Hf O Hf Hf Hf O O O Hf O O O O Hf O O Eu Nb O O Nb O Eu O O O O O Nb Nb O O O O O O O O Eu Eu", "tags": "111010100110101011000100100011101000011111101111011010101000010100111010111121111111212121222221221212221222122122211111211122211122221122122121111111111111111111111111", "positions_angstrom": [[1.846, 4.984, 12.919], [5.97, 8.535, 10.454], [2.984, 8.486, 10.911], [6.634, 8.382, 7.67], [4.382, 8.63, 10.124], [3.826, 2.789, 8.985], [8.524, 10.137, 12.526], [9.465, 2.589, 8.437], [0.504, 2.255, 7.974], [0.453, 4.088, 16.626], [1.753, 8.39, 9.846], [0.215, 10.23, 7.931], [6.205, 9.559, 11.696], [9.564, 5.928, 6.25], [6.351, 6.941, 10.71], [0.152, 10.073, 6.296], [10.434, 2.318, 12.331], [6.353, 4.206, 11.578], [8.408, 1.641, 6.001], [4.251, 2.934, 7.445], [5.741, 6.997, 7.672], [6.466, 10.483, 14.271], [5.97, 5.375, 7.592], [7.142, 5.053, 6.529], [8.446, 5.243, 10.798], [5.689, 0.572, 6.263], [8.088, 7.968, 7.126], [10.138, 7.206, 8.561], [0.469, 2.11, 10.877], [0.854, 6.126, 10.699], [6.897, 5.401, 10.489], [8.391, 1.663, 7.636], [3.293, 3.333, 10.402], [6.766, 9.087, 9.112], [2.854, 0.858, 6.308], [1.548, 0.157, 5.636], [4.211, 0.313, 5.593], [1.013, 0.75, 10.16], [0.359, 7.519, 9.979], [2.611, 8.342, 14.301], [2.986, 7.14, 11.816], [2.174, 0.458, 14.209], [1.704, 3.096, 10.554], [4.683, 4.481, 7.146], [9.561, 8.867, 12.425], [1.999, 9.56, 13.409], [6.929, 1.67, 18.012], [9.519, 2.484, 10.062], [3.076, 2.492, 6.383], [5.544, 2.97, 12.315], [9.066, 7.546, 13.198], [6.43, 4.784, 9.028], [9.833, 8.404, 10.888], [9.149, 4.119, 8.041], [9.231, 6.444, 14.385], [2.651, 0.53, 7.919], [2.799, 9.682, 12.002], [9.586, 7.378, 7.027], [9.504, 0.503, 5.602], [8.792, 3.213, 5.602], [6.974, 1.133, 5.412], [4.219, 2.55, 11.497], [6.045, 9.573, 6.757], [1.589, 1.642, 15.112], [5.433, 1.809, 7.299], [8.686, 4.574, 6.547], [6.721, 1.754, 12.328], [6.953, 0.064, 12.759], [2.211, 5.743, 11.549], [1.196, 0.878, 8.553], [3.346, 4.93, 10.655], [10.424, 8.464, 6.13], [6.322, 3.701, 19.371], [4.876, 7.73, 20.958], [5.404, 10.273, 20.369], [6.615, 8.68, 20.216], [10.118, 1.279, 22.773], [3.091, 7.014, 20.078], [8.282, 10.178, 19.885], [2.054, 5.282, 20.011], [1.687, 5.085, 17.926], [9.987, 3.54, 20.372], [9.831, 2.321, 16.769], [3.139, 3.529, 20.196], [6.618, 5.058, 24.161], [10.392, 5.149, 19.017], [4.87, 9.01, 24.526], [2.844, 6.774, 18.073], [4.87, 7.642, 23.055], [1.294, 7.768, 20.876], [3.114, 3.807, 22.575], [6.618, 6.525, 22.767], [10.122, 3.807, 22.578], [10.118, 5.056, 24.164], [3.116, 1.278, 22.77], [4.272, 3.905, 15.474], [4.865, 3.76, 24.526], [1.371, 9.006, 24.527], [0.13, 9.837, 18.634], [10.117, 6.526, 22.771], [4.599, 2.198, 20.972], [1.37, 3.759, 24.538], [1.367, 0.949, 24.588], [8.368, 0.953, 24.587], [5.569, 4.992, 16.619], [8.364, 6.204, 24.585], [6.625, 3.805, 22.578], [4.869, 0.951, 24.58], [4.004, 0.03, 16.908], [4.869, 2.392, 23.054], [6.626, 9.055, 22.572], [0.862, 4.554, 14.631], [1.368, 7.641, 23.053], [1.367, 6.203, 24.585], [8.369, 7.643, 23.053], [0.087, 9.374, 20.605], [9.866, 2.459, 18.707], [6.661, 6.73, 19.401], [8.476, 2.376, 21.027], [1.319, 1.14, 16.664], [10.118, 10.303, 24.158], [3.404, 0.188, 20.763], [1.346, 2.843, 20.923], [8.817, 0.35, 16.614], [3.12, 6.527, 22.771], [6.62, 10.306, 24.157], [10.12, 9.055, 22.571], [3.035, 3.724, 18.18], [6.364, 5.138, 20.713], [8.532, 7.821, 20.816], [1.367, 2.394, 23.062], [8.37, 2.396, 23.06], [3.117, 10.302, 24.157], [8.373, 3.761, 24.536], [8.963, 7.824, 17.829], [1.391, 0.097, 21.167], [3.117, 5.055, 24.162], [6.622, 1.277, 22.767], [9.416, 4.875, 13.763], [4.87, 6.203, 24.588], [8.372, 9.009, 24.528], [8.832, 6.317, 19.236], [3.117, 9.054, 22.57], [2.867, 1.265, 19.188], [8.676, 3.594, 12.135], [6.778, 3.58, 17.403], [2.546, 2.953, 14.996], [7.933, 6.623, 15.281], [8.795, 9.703, 18.057], [4.402, 5.193, 20.557], [6.699, 6.944, 16.915], [3.013, 9.19, 19.362], [4.699, 7.748, 16.141], [5.3, 2.508, 16.344], [1.899, 8.813, 16.832], [7.874, 5.168, 17.832], [2.492, 10.382, 17.826], [2.934, 7.499, 15.98], [8.433, 5.018, 20.72], [0.161, 2.361, 14.812], [5.16, 3.558, 13.76], [8.108, 3.114, 16.163], [0.434, 9.359, 13.122], [0.217, 6.452, 15.089], [2.656, 5.498, 15.774], [6.777, 9.171, 18.003], [6.112, 0.412, 16.369], [6.694, 1.566, 20.131]]}, "structure_after_r2SCAN": {"cell_angstrom": [10.5, 10.5, 30.0], "elements": "O Si Si Si O O O Si O O O O O O O Si O O Si Si O O Si O O Si O O Si O Si O Si O Si O O O Si O O O O O Si Si O O O Si O O O O Si O O Si O O O O O Si O Si O Si Si Si O O O O O Hf O Hf O O Hf Hf Hf Hf Hf O O O Hf O O O O Hf O Hf O O O O O O O O O O O O O Hf O Hf Hf O Hf Hf O O O O Hf Hf O O O Hf O O Hf O Hf Hf Hf O O O Hf O O O O Hf O O Eu Nb O O Nb O Eu O O O O O Nb Nb O O O O O O O O Eu Eu", "tags": "111010100110101011000100100011101000011111101111011010101000010100111010111121111111212121222221221212221222122122211111211122211122221122122121111111111111111111111111", "positions_angstrom": [[1.875, 5.012, 12.92], [5.966, 8.518, 10.436], [2.997, 8.506, 10.887], [6.634, 8.382, 7.67], [4.383, 8.613, 10.081], [3.826, 2.789, 8.985], [8.504, 10.174, 12.479], [9.465, 2.589, 8.437], [0.504, 2.255, 7.974], [0.432, 4.138, 16.626], [1.752, 8.411, 9.838], [0.215, 10.23, 7.931], [6.189, 9.535, 11.679], [9.564, 5.928, 6.25], [6.347, 6.931, 10.709], [0.152, 10.073, 6.296], [10.457, 2.288, 12.327], [6.282, 4.213, 11.562], [8.408, 1.641, 6.001], [4.251, 2.934, 7.445], [5.741, 6.997, 7.672], [6.434, 10.48, 14.22], [5.97, 5.375, 7.592], [7.142, 5.053, 6.529], [8.425, 5.213, 10.843], [5.689, 0.572, 6.263], [8.088, 7.968, 7.126], [10.138, 7.206, 8.561], [0.464, 2.108, 10.862], [0.845, 6.164, 10.717], [6.882, 5.386, 10.497], [8.391, 1.663, 7.636], [3.261, 3.35, 10.383], [6.766, 9.087, 9.112], [2.854, 0.858, 6.308], [1.548, 0.157, 5.636], [4.211, 0.313, 5.593], [1.029, 0.752, 10.158], [0.354, 7.545, 9.97], [2.555, 8.425, 14.27], [2.991, 7.169, 11.809], [2.17, 0.542, 14.162], [1.671, 3.122, 10.515], [4.683, 4.481, 7.146], [9.581, 8.945, 12.373], [2.009, 9.649, 13.348], [6.922, 1.678, 17.967], [9.514, 2.47, 10.059], [3.076, 2.492, 6.383], [5.505, 2.963, 12.285], [9.188, 7.627, 13.204], [6.43, 4.784, 9.028], [9.814, 8.445, 10.844], [9.149, 4.119, 8.041], [9.337, 6.551, 14.409], [2.651, 0.53, 7.919], [2.857, 9.72, 11.967], [9.586, 7.378, 7.027], [9.504, 0.503, 5.602], [8.792, 3.213, 5.602], [6.974, 1.133, 5.412], [4.155, 2.564, 11.504], [6.045, 9.573, 6.757], [1.548, 1.7, 15.068], [5.433, 1.809, 7.299], [8.686, 4.574, 6.547], [6.67, 1.74, 12.283], [6.926, 0.068, 12.71], [2.213, 5.772, 11.54], [1.196, 0.878, 8.553], [3.321, 4.95, 10.625], [10.424, 8.464, 6.13], [6.264, 3.757, 19.339], [4.832, 7.726, 20.947], [5.323, 10.263, 20.386], [6.563, 8.699, 20.229], [10.053, 1.296, 22.758], [3.024, 7.039, 20.087], [8.266, 10.181, 19.945], [1.999, 5.316, 20.031], [1.648, 5.104, 17.957], [9.93, 3.58, 20.368], [9.816, 2.382, 16.75], [3.073, 3.568, 20.232], [6.553, 5.075, 24.147], [10.349, 5.191, 19.026], [4.804, 9.027, 24.512], [2.775, 6.793, 18.086], [4.804, 7.659, 23.041], [1.224, 7.794, 20.879], [3.048, 3.824, 22.561], [6.552, 6.543, 22.752], [10.056, 3.824, 22.564], [10.052, 5.073, 24.15], [3.051, 1.295, 22.756], [4.259, 3.932, 15.437], [4.8, 3.778, 24.512], [1.305, 9.024, 24.513], [0.119, 9.962, 18.657], [10.052, 6.543, 22.757], [4.522, 2.228, 20.976], [1.305, 3.777, 24.524], [1.302, 0.966, 24.574], [8.302, 0.97, 24.572], [5.565, 5.03, 16.52], [8.299, 6.222, 24.571], [6.56, 3.822, 22.564], [4.804, 0.968, 24.566], [3.86, 0.066, 16.887], [4.803, 2.409, 23.04], [6.56, 9.072, 22.558], [0.91, 4.61, 14.651], [1.302, 7.658, 23.038], [1.302, 6.22, 24.571], [8.303, 7.66, 23.039], [0.015, 9.406, 20.608], [9.788, 2.531, 18.677], [6.623, 6.768, 19.39], [8.447, 2.405, 21.028], [1.239, 1.193, 16.612], [10.053, 10.32, 24.144], [3.328, 0.186, 20.767], [1.274, 2.873, 20.918], [8.853, 0.41, 16.571], [3.054, 6.544, 22.756], [6.555, 10.324, 24.143], [10.055, 9.073, 22.557], [2.968, 3.737, 18.228], [6.303, 5.187, 20.695], [8.444, 7.812, 20.854], [1.302, 2.411, 23.048], [8.305, 2.413, 23.045], [3.052, 10.32, 24.143], [8.308, 3.778, 24.522], [8.957, 7.886, 17.888], [1.325, 0.098, 21.191], [3.052, 5.072, 24.148], [6.556, 1.294, 22.753], [9.496, 4.976, 13.81], [4.804, 6.22, 24.574], [8.306, 9.027, 24.514], [8.787, 6.344, 19.232], [3.052, 9.072, 22.556], [2.772, 1.269, 19.224], [8.671, 3.586, 12.247], [6.752, 3.607, 17.368], [2.526, 2.998, 14.995], [8.031, 6.752, 15.289], [8.754, 9.793, 18.054], [4.351, 5.209, 20.569], [6.659, 7.008, 16.881], [2.946, 9.188, 19.388], [4.604, 7.826, 16.135], [5.213, 2.535, 16.362], [1.758, 8.81, 16.839], [7.857, 5.215, 17.817], [2.342, 10.402, 17.85], [2.824, 7.527, 15.945], [8.36, 5.03, 20.688], [0.135, 2.462, 14.774], [5.17, 3.522, 13.758], [8.094, 3.153, 16.101], [0.455, 9.504, 13.001], [0.328, 6.541, 15.121], [2.67, 5.485, 15.771], [6.736, 9.243, 18.02], [5.993, 0.399, 16.33], [6.628, 1.596, 20.125]]}, "run_times": ["melt and quench of 2 cells with the learned potential PET-MAD, 64 runs (168 atoms): 2,501 to 6,194 s each on 4 vCPUs (AMD EPYC, Intel Xeon).", "r²SCAN relaxation in VASP, 128 runs (168 atoms): 1,434 to 18,487 s each on 16 vCPUs (AMD EPYC, Intel Xeon).", "HSE06 single point in VASP, 4 runs (168 atoms): 1,682 to 2,807 s each on 16 vCPUs (AMD EPYC, Intel Xeon)."]}